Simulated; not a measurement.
{"formula": "Sc2Au2GeSi", "space_group": "Pm", "property": "Bader charges", "method": {"name": "r²SCAN, with Bader's analysis of the density", "program": "our DFT code", "known_error": "In our tests on over 100 crystals, our DFT code's and VASP's mean charges of an element differed by 0.01 e in the median, and by about 0.3 e at most, in perchlorates, where our DFT code's match a calculation with all the electrons."}, "notes": ["Sites are numbered by element in the order of the structure's list, and are given only where an element's atoms differ by 0.05 e or more.", "A Bader charge is not an oxidation state: in a salt it's usually smaller, and in an alloy it also counts how the atoms share the space.", "Our own script averages the atoms' charges, and gives any maximum of the density on a bond between two like atoms of a non-metal or metalloid to those atoms.", "The values leave out spin–orbit coupling.", "The remaining notes are on the crystal's structure and ground state.", "The ground state's band edges weren't searched for again with spin–orbit coupling, so its gap with that may be too wide. The ground state's two gaps alone don't show whether spin–orbit coupling has inverted the bands.", "In an intermetallic compound, boride, carbide or silicide of a transition metal, the gap in r²SCAN can be too wide as well as too narrow.", "With spin–orbit coupling a gap in r²SCAN is usually too narrow, unless the bands are inverted, so it needn't be nearer the real one than the gap without."], "structure": {"cell": {"a": 10.73, "b": 4.38, "c": 10.731, "beta": 109.47}, "sites": [["Sc", "1a", 0, 0, 0], ["Sc", "1a", 0.2458, 0, 0.7461], ["Sc", "1a", 0.4953, 0, 0.4972], ["Sc", "1a", 0.7422, 0, 0.2465], ["Sc", "1b", 0.1192, 0.5, 0.3755], ["Sc", "1b", 0.3704, 0.5, 0.1206], ["Sc", "1b", 0.6247, 0.5, 0.8731], ["Sc", "1b", 0.869, 0.5, 0.6209], ["Au", "1a", 0.2492, 0, 0.4973], ["Au", "1a", 0.4932, 0, 0.2502], ["Au", "1a", 0.7529, 0, 0.0026], ["Au", "1a", 0.9956, 0, 0.7474], ["Au", "1b", 0.1224, 0.5, 0.1296], ["Au", "1b", 0.3727, 0.5, 0.8668], ["Au", "1b", 0.6163, 0.5, 0.6182], ["Au", "1b", 0.864, 0.5, 0.3673], ["Ge", "1a", 0.4971, 0, 0.9971], ["Ge", "1a", 0.7459, 0, 0.7478], ["Ge", "1a", 0.9944, 0, 0.4965], ["Ge", "1b", 0.1221, 0.5, 0.8738], ["Si", "1a", 0.2458, 0, 0.2486], ["Si", "1b", 0.3708, 0.5, 0.6217], ["Si", "1b", 0.6185, 0.5, 0.3713], ["Si", "1b", 0.8723, 0.5, 0.1235]], "relaxed_in": "r²SCAN", "starting_structure": "a calculated one from the Open Quantum Materials Database"}, "values": {"mean_charges_e": {"Sc": 1.67, "Au": -1.48, "Ge": -0.3, "Si": -0.07}, "charges_of_unlike_sites_e": {"Au1": -1.52, "Au2": -1.52, "Au3": -1.49, "Au4": -1.41, "Au5": -1.52, "Au6": -1.45, "Au7": -1.48, "Au8": -1.48}, "mean_basin_volumes_Å3": {"Sc": 11.1, "Au": 26.7, "Ge": 22.7, "Si": 20.6}}, "ground_state": {"method": "r²SCAN", "program": "our DFT code", "energy_above_hull_meV_per_atom": 38, "magnetic_order": "none"}, "run_times": {"this_property": ["Our DFT code, r²SCAN single point with Bader charges (24 atoms, 84 k-points): 45 s on 16 vCPUs (Intel Xeon)."]}}